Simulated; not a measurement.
{"formula": "Sr2Pt3InGa4", "space_group": "P-4m2", "property": "Bader charges", "method": {"name": "r²SCAN, with Bader's analysis of the density", "program": "our DFT code", "known_error": "In our tests on over 100 crystals, our DFT code's and VASP's mean charges of an element differed by 0.01 e in the median, and by about 0.3 e at most, in perchlorates, where our DFT code's match a calculation with all the electrons."}, "notes": ["Sites are numbered by element in the order of the structure's list, and are given only where an element's atoms differ by 0.05 e or more.", "A Bader charge is not an oxidation state: in a salt it's usually smaller, and in an alloy it also counts how the atoms share the space.", "Our own script averages the atoms' charges, and gives any maximum of the density on a bond between two like atoms of a non-metal or metalloid to those atoms.", "Electrons between the atoms, as in an electride, count as an atom's unless the density has a maximum there.", "The values leave out spin–orbit coupling."], "structure": {"cell": {"a": 4.363, "c": 10.834}, "sites": [["Sr", "2g", 0, 0.5, 0.2579], ["Pt", "1a", 0, 0, 0], ["Pt", "2g", 0, 0.5, 0.6221], ["In", "1b", 0.5, 0.5, 0], ["Ga", "1c", 0.5, 0.5, 0.5], ["Ga", "1d", 0, 0, 0.5], ["Ga", "2g", 0, 0.5, 0.8548]], "relaxed_in": "r²SCAN", "starting_structure": "a calculated one from the Alexandria database"}, "values": {"mean_charges_e": {"Sr": 1.42, "Pt": -1.37, "In": 0.13, "Ga": 0.28}, "charges_of_unlike_sites_e": {"Pt1": -1.21, "Pt2": -1.45, "Ga1": 0.5, "Ga2": 0.49, "Ga3": 0.07}, "mean_basin_volumes_Å3": {"Sr": 18.3, "Pt": 27.3, "In": 21.7, "Ga": 16.6}}, "ground_state": {"method": "r²SCAN", "program": "our DFT code", "energy_above_hull_meV_per_atom": 32, "magnetic_order": "none"}, "run_times": {"this_property": ["Our DFT code, r²SCAN single point with Bader charges (10 atoms, 432 k-points): 40 s on 4 vCPUs (AMD EPYC)."]}}